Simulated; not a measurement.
{"formula": "Ag2VO2(AsO4)", "space_group": "P-1", "property": "large polarons", "method": {"name": "r²SCAN, by Fröhlich's model and Feynman's solution of it, from the band masses, the Born charges and the vibrations at Γ", "program": "dft", "known_error": "In our tests on six simple semiconductors and halides, the electrons' coupling lay within 20% of the value that follows from measurements in five (listed by Devreese, arXiv:cond-mat/0004497) and was half of it in CuCl (whose measured phonon we took from memory), and holes, edges of d or f bands and compounds of Pb, Bi or Po weren't tested."}, "notes": ["Spin–orbit coupling is left out. Where an edge is made of the levels of As, other than s levels, it can change that carrier's mass severalfold, and the other values change with the mass.", "Masses are in electron masses, at the polar phonons' energy from each band edge, and α is the Fröhlich coupling. The model leaves out short-range forces, which can trap a carrier whatever its α.", "Here k is in the reciprocal vectors of the cell that is given.", "The remaining notes are on the crystal's structure and ground state.", "r²SCAN puts Cu's and Ag's filled d levels too high, so such a compound's gap is typically 0.8 to 1.5 eV too narrow, and can close."], "caution": "The crystal's structure or ground state is in some doubt; see the notes after the results.", "values": {"electron_frohlich_coupling": 6.1, "electron_polaron_binding_meV": null, "electron_polaron_mass_m_e": null, "hole_frohlich_coupling": null, "hole_polaron_binding_meV": null, "hole_polaron_mass_m_e": null, "mean_longitudinal_polar_phonon_meV": 34}, "structure": {"cell": {"a": 6.424, "b": 6.376, "c": 7.098, "alpha": 92.69, "beta": 115.85, "gamma": 89.47}, "sites": [["Ag", "2i", 0.1098, 0.3851, 0.2106], ["Ag", "2i", 0.3136, 0.5956, 0.6514], ["V", "2i", 0.1196, 0.08, 0.7296], ["As", "2i", 0.3461, 0.8504, 0.1906], ["O", "2i", 0.0022, 0.7952, 0.4999], ["O", "2i", 0.1653, 0.9966, 0.2579], ["O", "2i", 0.2103, 0.2685, 0.9083], ["O", "2i", 0.2259, 0.8114, 0.926], ["O", "2i", 0.3963, 0.6191, 0.3075], ["O", "2i", 0.4075, 0.0053, 0.7201]], "relaxed_in": "r²SCAN", "starting_structure": "a calculated one from the Materials Project"}, "ground_state": {"method": "r²SCAN", "program": "dft", "energy_above_hull_meV_per_atom": 1, "magnetic_order": "none"}, "notes_on_the_results": {"notes": ["ε∞ is 4.76 and ε₀ is 16.7, and 1/ε∞ − 1/ε₀, as a mean over directions, is 0.146. The longitudinal polar modes that screen most lie between 7 and 106 meV. One mean stands for them only roughly.", "Electrons, at a point near k = (−0.43, 0.1, 0.19): the conductivity mass is 2.5, and α uses ⟨√m⟩² = 3.2. Summed over the polar modes, α is 6.10, and with a mean phonon of 33 meV the length √(ħ/2mω) is 6.0 Å. The polaron is bound by 223 meV, and its mass is 54. With the band's anisotropy, the coupling is taken to add to the polaron's mass as α = 7.48 would in a round band. By direction and band, the masses run from about 1.2 to 10 or more, so one mass stands for them only roughly. The polaron's binding and mass count as no value, since so strongly coupled a carrier may well trap itself and hop, which a large polaron's model doesn't describe. At 0.45 Å⁻¹ from this edge the band is still within 0.02 eV of it, where even the heaviest fitted mass would put it 0.08 eV away. So these carriers are heavier along that way than the model takes them to be, and their values are rough.", "Holes, at a point near k = (0.28, 0.35, 0.18): the conductivity mass is 3.3, and α uses ⟨√m⟩² = 3.8. Summed over the polar modes, α is 6.51, and with a mean phonon of 34 meV the length √(ħ/2mω) is 5.4 Å. The polaron is bound by 252 meV, and its mass is 48. By direction and band, the masses run from about 2.1 to 11 or more, so one mass stands for them only roughly. The polaron's binding and mass are unsure, since so strongly coupled a carrier may well trap itself and hop, which a large polaron's model doesn't describe. None of these numbers for the holes counts as a value, since in r²SCAN another valley at the zone-boundary point k = (0.5, 0, 0), or a flat stretch of the band, lies within 0.05 eV of their edge, and the model leaves that out.", "The remaining notes are on the crystal's structure and ground state.", "The crystal's relaxation moved far from the starting structure."]}, "run_times": {"this_property": ["r²SCAN DFPT Γ-point phonons, permittivity and Born charges with their ground state (20 atoms, 72 k-points, further k-points of its own for the field's response): 2.2 min on 16 vCPUs (AMD EPYC).", "r²SCAN DFPT Γ-point phonons with their ground state (20 atoms, 240 k-points): 4.2 min on 16 vCPUs (AMD EPYC).", "r²SCAN single point with band energies, 4 runs (20 atoms, 36 k-points): from 8 s (bands at 22 k-points) to 36 s (bands at 393 k-points) on 16 vCPUs (AMD EPYC), summing to 85 s.", "r²SCAN single point with band energies, 3 runs (20 atoms, 36 k-points): from 13 s (bands at 1 k-point) to 23 s (bands at 15 k-points) on 4 vCPUs (AMD EPYC), summing to 52 s.", "Together these used 2.1 vCPU-hours."]}}